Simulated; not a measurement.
{"formula": "CaAg2PuCl8", "space_group": "P2/m", "property": "effective masses", "method": {"name": "r²SCAN+rVV10 without spin–orbit coupling or phonons, as the bare bands' conductivity masses, averaged over each edge's carriers at 300 K", "program": "The DFT code and BoltzTraP2 26.3.1"}, "notes": ["A carrier's mass is the harmonic mean over directions.", "The distance to the next band is the least at one k-point, among the states within 0.1 eV of the edge.", "The moments are held in their order, which a real crystal may have lost at 300 K. Another order, even of nearly the same energy, can halve or double a heavy mass.", "Values are capped at 50 mₑ. A heavier mass is only rough, and the interpolation's noise can make it far too light.", "In reality an actinide's 5f bands are much changed by spin–orbit coupling and by correlation, which are left out, so the figures for any edge that is made of them are only a rough guide.", "The remaining notes are on the crystal's structure and ground state.", "A partly filled 5f shell has several states in r²SCAN, and a calculation can end in one that is up to 0.1 eV per atom above the lowest, with another gap and another ranking of the magnetic orders.", "r²SCAN puts the filled 5f levels of plutonium too high and the empty ones too low, so the real gap may be much wider than r²SCAN's, as it was by 1.5 to 2 eV in our tests of three dioxides.", "With spin–orbit coupling a gap in r²SCAN+rVV10 is usually too narrow, so it needn't be nearer the real one than the gap without.", "r²SCAN+rVV10 can choose the wrong magnetic order, or give one to a crystal that really has none."], "caution": "Some of these results are doubtful; see the notes after them.", "structure": {"cell": {"a": 6.081, "b": 8.136, "c": 6.377, "beta": 92.54}, "sites": [["Ag", "2i", 0, 0.2421, 0], ["Ca", "1g", 0.5, 0, 0.5], ["Pu", "1h", 0.5, 0.5, 0.5], ["Cl", "2m", 0.2385, 0, 0.1576], ["Cl", "2n", 0.2366, 0.5, 0.1645], ["Cl", "4o", 0.2658, 0.2609, 0.6552]], "relaxed_in": "r²SCAN+rVV10", "starting_structure": "a calculated one from the Alexandria database"}, "values": {"electron_mass_mₑ": "over 50", "electron_masses_by_direction_mₑ": {"at 3° from [101]": "over 50", "along b": "over 50", "along [10−1]": "over 50"}, "electron_density_of_states_mass_mₑ": 19, "effective_density_of_conduction_states_at_300_K_per_cm3": 2e+21, "distance_to_the_next_conduction_band_of_its_spin_eV": 0.07, "hole_mass_mₑ": 4.3, "hole_masses_by_direction_mₑ": {"along b": 1.6, "at 20° from the normal to the bc plane": 21, "at 20° from c": "over 50"}, "hole_density_of_states_mass_mₑ": 9.0, "effective_density_of_valence_states_at_300_K_per_cm3": 6.8e+20, "distance_to_the_next_valence_band_of_its_spin_eV": 0.0}, "ground_state": {"method": "r²SCAN+rVV10", "program": "dft", "energy_above_hull_meV_per_atom": 32, "magnetic_order": "antiferromagnetic", "kind_of_order_is_decided_in_this_method": false}, "notes_on_the_results": {"notes": ["Electrons: 51 mₑ at 3° from [101], 99 along b and 320 along [10−1], with a harmonic mean of 91. Their density-of-states mass, with all bands and valleys, is 18.5 mₑ. At the edge's own wavevector, the next band of its spin lies 0.09 eV higher. Among the states within 0.1 eV of the edge, that vertical distance falls to about 0.07 eV.", "Holes: 1.56 mₑ along b, 21.2 at 20° from the normal to the bc plane and 90 at 20° from c, with a harmonic mean of 4.30. Their density-of-states mass, with all bands and valleys, is 9.01 mₑ. At the edge's own wavevector, the next band of its spin lies 0.19 eV lower. Among the states within 0.1 eV of the edge, that vertical distance falls to zero.", "The gap of these bands, 0.43 eV, is well under HSE06's, 1.16, so their edges may be other states than the real ones, or have other shapes.", "The magnetic cell is twice as large as the crystal's primitive cell. That folds the bands, so the next band can be the same one, brought from another wavevector.", "The remaining notes are on the crystal's structure and ground state.", "The ground state's moments on plutonium are the spins alone, without the orbital moments that spin–orbit coupling brings. The real moments on plutonium, and their order, may be quite different, or they may vanish.", "The magnetic order is undecided, since the lowest states are too close to rank with confidence.", "The gap depends on the order: in r²SCAN+rVV10 and on the same k-points, another state, with a net moment of 4.0 μB per formula unit, has a gap that is 0.10 eV narrower."], "on_the_method": {"known_error": "We have no test on magnets or on bands as narrow as its electrons' and holes', whose masses depend strongly on the functional, and whose real carriers often hop as small polarons."}}, "run_times": {"this_property": ["r²SCAN+rVV10 single point with band energies, 8 runs (24 atoms, 63 k-points, spin-polarised): from 1.8 min (bands at 2 k-points) to 7.9 min (bands at 263 k-points) on 16 vCPUs (Intel Xeon), summing to 33 min.", "BoltzTraP2, band interpolation and Boltzmann transport (24 atoms, 16 bands, 484 irreducible k-points): 6 s on 4 vCPUs (Intel Xeon).", "Together these used 8.7 vCPU-hours."]}}